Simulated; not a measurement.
{"formula": "MgTiO3", "space_group": "R3c", "property": "point defect", "of": {"defect": "Nb on Ti's site"}, "method": {"name": "DD-RSH-CAM supercell at one k-point, with the atoms held where r²SCAN left them after a search in PBEsol, and corrected for its size", "program": "VASP 6.6.1, with our DFT code for the band gap and the permittivities, and pydefect 0.10.1 for the correction", "known_error": "Seventeen donors' levels were 0.19 eV from measured ones on average, but the six deeper than 0.1 eV were 0.4 off and the worst 1.7."}, "notes": ["Charges from +1 to −1 were calculated, in a supercell of 80 atoms whose images lie 10.1 Å apart. There, at one mean-value k-point, away from Γ, VASP relaxed nine defect structures with PBEsol, and then, with r²SCAN, the best at each charge that the defect held. A relaxation stops, often at its first step in the second functional, once it is predicted to gain under 4 meV more in the first or 8 meV in the second, and that gain is counted. One that runs out of steps may have up to 50 meV left. The size correction (after Kumagai and Oba) uses a static permittivity of 17 to 24 by axis.", "VASP then ran DD-RSH-CAM on three of the defect's structures and on the perfect cell, with the atoms held. Those are the states that were stable in r²SCAN or might become so, and the hybrid hasn't tested any other charge. The valence-band top is the perfect cell's highest level, moved by r²SCAN's step from its k-point to the true top, and the gap of 6.5 eV is DD-RSH-CAM's by our DFT code. DD-RSH-CAM's share of exact exchange falls from 100% at short range to 21% at long range, which is the inverse of the crystal's electronic permittivity, and is half way between at 0.3 Å. Where a band edge is made of d levels whose shell isn't full, DD-RSH-CAM's gap can be far too wide: by 1 to 3 eV in the monoxides from MnO to NiO (Liu et al., 2020, J. Phys.: Condens. Matter 32, 015502). In our tests it is 0.7 eV too wide in TiO₂, whose shell is empty, and in LiCoO₂, whose cobalt has no moment, it is 6.5 eV where HSE06 gives 4.2.", "Only the nearest neighbours are listed, so longer bonds may be left out.", "The remaining notes are on the crystal's structure and ground state.", "In a wide-gap oxide of Ti, V, Nb, Ta, Mo or W, the gap in r²SCAN is typically 0 to 15% below the measured edge of absorption, by our tests."], "caution": "Some of these results are doubtful; see the notes after them.", "values": {"host_band_gap_eV": 6.45, "stable_charges": [1, 0], "transition_levels": [{"charges": "+1/0", "above_valence_band_eV": 4.98, "below_conduction_band_eV": 1.48}]}, "structure": {"cell": {"a": 5.069, "c": 13.74}, "sites": [["Mg", "6a", 0, 0, 0], ["Ti", "6a", 0, 0, 0.2141], ["O", "18b", 0.0426, 0.3465, 0.2735]], "relaxed_in": "r²SCAN", "starting_structure": "a calculated one from the Materials Cloud three-dimensional crystals database, as copied in the data set Massive Atomic Diversity"}, "ground_state": {"method": "r²SCAN", "program": "our DFT code", "energy_above_hull_meV_per_atom": 21, "magnetic_order": "none"}, "notes_on_the_results": {"notes": ["As the Fermi level rises through the gap, the defect's charge goes from +1 to 0. (+1/0) lies 4.98 eV above the valence-band top and 1.48 eV below the conduction-band bottom. No negative state was found to be stable in the gap.", "Counting from the valence-band top, the study from r²SCAN's energies, in HSE06's gap of 5.1 eV, has (+1/0) at 4.35 eV. That puts (+1/0) 0.76 eV below HSE06's conduction-band bottom.", "At a charge of +1, it has 6 O at 1.91 to 2.12 Å, where Ti had 6 O at 1.85 to 2.14 Å. At a charge of 0, with one unpaired electron and 82% of the atoms' spin on one Nb, it has 6 O at 1.92 to 2.16 Å, where Ti had 6 O at 1.85 to 2.14 Å.", "Where Nb has a partly filled d or f shell, its levels are less sure, since its structures and spins are r²SCAN's, and a hybrid too can misplace such a shell. At a charge of −1 the extra electrons spread widely from each of the search's usual starting structures that settled in PBEsol, whose conduction band lies too low. So four distorted starting structures were relaxed again at a k-point where that band lies 0.08 eV higher. None gave a settled structure with those electrons localised in the gap. A DX centre isn't ruled out.", "The remaining notes are on the crystal's structure and ground state.", "The crystal lies 21 meV per atom above another structure of this formula, a measured one (COD 9003758) in space group R-3."]}, "run_times": {"this_property": ["Our DFT code, r²SCAN DFPT permittivity and Born charges with their ground state (10 atoms, 108 k-points, further k-points of its own for the field's response): 13 s on 4 vCPUs (AMD EPYC).", "Our DFT code, RPA@r²SCAN dielectric matrix at one q-point with its ground state (10 atoms, 9 k-points, 915 empty bands, 150 eV screening cutoff): 11 s on 16 vCPUs (AMD EPYC).", "Our DFT code, DD-RSH-CAM single point (10 atoms, 4×4×4 k-mesh): 14 s on 16 vCPUs (AMD EPYC).", "Our DFT code, DD-RSH-CAM's screened stand-in single point with band energies (10 atoms, 4×4×4 k-mesh, bands at 4 k-points): 26 s on 16 vCPUs (AMD EPYC).", "Our DFT code, r²SCAN single point (10 atoms, 108 k-points): 6 s on 4 vCPUs (AMD EPYC).", "Our DFT code, HSE06 single point with band energies (10 atoms, 4×4×4 k-mesh, bands at 4 k-points): 18 s on 16 vCPUs (AMD EPYC).", "Our DFT code, r²SCAN single point with band energies (10 atoms, 6×6×6 k-mesh, bands at 4 k-points): 10 s on 4 vCPUs (AMD EPYC).", "Our DFT code, r²SCAN DFPT Γ-point phonons, permittivity and Born charges with their ground state (10 atoms, 108 k-points, further k-points of its own for the field's response): 14 s on 16 vCPUs (AMD EPYC).", "pydefect, finite-size charge corrections, 16 runs: 2 to 4 s each on 4 vCPUs, summing to 44 s.", "Its runs, timed or not, include those on the perfect crystal, and the semilocal search for the defect's structures."]}}